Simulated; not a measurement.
{"material": "Be(0001) on LaInO₃(010) (orthorhombic perovskite structure)", "family": "metal films on ceramics with which they would react", "design": {"metal": "Be(0001)", "substrate": "LaInO3(010)"}, "interface": "Be(0001) on LaInO₃(010) (orthorhombic perovskite structure)", "metal_structure": "hcp", "model": "A clean film on a clean face, at 0 K. It is strained to a common cell with at least six of its atoms to a layer, and never to a smaller one or a multiple of that, even where the two lattices match, so it usually meets the face at many different sites. The work of adhesion is the work to part them, or twice the metal's surface energy if that is less. The contact angle follows from it by the Young–Dupré equation.", "method": "r²SCAN+rVV10 with PAW at 450 eV, in the DFT code. The learned potential PET-MAD searched for the face's reconstruction and the film's placing, and DFT relaxed the lowest that it found, with the ceramic's lower half held and the film's outer layers rigid. There is no dipole correction. The ceramic's surface energy is that of the lowest reconstruction that PET-MAD found in short searches of the face's smallest cell and of larger ones, by r²SCAN+rVV10, with its own PAW datasets and a smooth cutoff centred on 540 eV. It was relaxed on the slab's top, and the underside's share was taken off, so that the value is for a slab with it on both faces. A longer search might lower it. Each material's crystal, the ceramic's surface energy, the metal's and an insulator's band edges were calculated once beforehand, and aren't among this design's timed runs. The crystals and edges are from the DFT code, and a surface energy whose method isn't given above is from the DFT code.", "check_against_measurements": {"summary": "This method failed its check. On 45 pairs that would react, changes in the work of adhesion were 1.3 J/m² from those of liquid drops, mostly read at second hand, where 0.45 was allowed and predicting none gives 0.94. Under half of the large changes had the right sign. The drops' works were divided by 0.78, for temperature. A real drop lies on the products of its reaction, while this film lies on the unreacted crystal. The angle was not scored, and the height and any barrier are unchecked.", "properties": {}}, "warnings": ["This face is polar, so half of its outermost plane was moved to the slab's other side. A real one may be compensated otherwise."], "caution": "Some of these results are doubtful; see the notes after them.", "work_of_adhesion_J_per_m2": null, "work_to_part_J_per_m2": null, "work_to_part_before_sides_relax_J_per_m2": null, "work_to_part_by_PET_MAD_J_per_m2": null, "given_back_as_sides_relax_J_per_m2": null, "contact_angle_degrees": null, "metal_surface_energy_J_per_m2": 1.99, "ceramic_surface_energy_mean_of_both_faces_J_per_m2": 1.62, "first_layer_above_highest_ceramic_atom_angstrom": 0.63, "first_layer_to_nearest_ceramic_atom": {"Be–In": {"least_angstrom": 2.34, "mean_angstrom": 2.94, "film_atoms": 15, "film_atoms_near_the_least": 7, "near_means_within_angstrom": 0.35}, "Be–O": {"least_angstrom": 1.53, "mean_angstrom": 2.74, "film_atoms": 15, "film_atoms_near_the_least": 5, "near_means_within_angstrom": 0.35}, "Be–La": {"least_angstrom": 2.87, "mean_angstrom": 4.15, "film_atoms": 15, "film_atoms_near_the_least": 1, "near_means_within_angstrom": 0.35}}, "in_the_top_angstrom_of_a_cell_of_the_bare_face": "1 In and 2 O, for the reconstruction under the film", "area_angstrom2": 67.9, "film_principal_strains": [0.012, 0.0107], "angle_as_laid_between_film_shortest_in_plane_bond_and_face_shortest_repeat_degrees": 0.0, "k_mesh": [3, 3, 1], "electron_barrier_with_HSE06_edges_eV": 1.32, "ceramic_HSE06_gap_on_its_mesh_eV": 4.39, "barrier_range_over_the_middle_atoms_eV": 1.14, "barrier_definition": "The bulk's HSE06 conduction edge, lined up on the electrostatic potential at the slab's middle atoms, less the slab's r²SCAN+rVV10 Fermi level. The range is the span of those atoms' line-ups. That span is between single sites of a thin, relaxed slab, and isn't the mean's error. In 173 test designs the innermost atoms alone moved the mean by at most about 0.25 eV.", "bulk_HSE06_and_r2SCAN_edges_seconds_on_16_CPUs": 162, "crystals": ["LaInO₃ is indexed in Pnma, with a = 5.934 Å, b = 8.219 Å, c = 5.718 Å, as DFT relaxed it. It started from the Crystallography Open Database's entry 2013696, which PET-MAD relaxed first."], "structure_relaxed_by_PET_MAD": {"cell_angstrom": [[5.718, 5.934, 0.0], [-5.718, 5.934, 0.0], [0.0, 0.0, 26.801]], "elements": ["In", "In", "O", "O", "O", "O", "La", "La", "La", "La", "O", "O", "O", "O", "O", "O", "O", "O", "In", "In", "In", "In", "O", "O", "O", "O", "La", "La", "La", "La", "O", "O", "O", "O", "O", "O", "O", "O", "In", "In", "Be", "Be", "Be", "Be", "Be", "Be", "Be", "Be", "Be", "Be", "Be", "Be", "Be", "Be", "Be", "Be", "Be", "Be", "Be", "Be", "Be", "Be", "Be", "Be", "Be", "Be", "Be", "Be", "Be", "Be", "Be", "Be", "Be", "Be", "Be", "Be", "Be", "Be", "Be", "Be", "Be", "Be", "Be", "Be", "Be", "Be", "Be", "Be", "Be", "Be", "Be", "Be", "Be", "Be", "Be", "Be", "Be", "Be", "Be", "Be"], "positions_angstrom": [[3.535, 3.73, 5.789], [-2.183, 3.73, 5.789], [-2.597, 8.63, 7.614], [3.12, 8.63, 7.614], [2.039, 4.928, 6.156], [-3.679, 4.928, 6.156], [-2.805, 6.284, 7.884], [2.913, 6.284, 7.884], [0.484, 3.444, 7.538], [0.484, 9.379, 7.538], [-0.464, 8.86, 5.5], [-0.464, 2.926, 5.5], [5.035, 5.474, 7.747], [-0.682, 5.474, 7.747], [1.74, 4.758, 9.297], [-3.978, 4.758, 9.297], [1.119, 1.79, 9.297], [1.119, 7.725, 9.297], [2.969, 3.015, 9.769], [-2.893, 2.928, 9.795], [-0.015, -0.064, 9.787], [0.002, 5.98, 9.758], [-1.781, 7.102, 10.267], [3.918, 7.019, 10.143], [-1.042, 10.038, 10.478], [-1.247, 4.182, 10.263], [2.788, 5.574, 11.898], [-2.654, 5.532, 11.814], [-0.174, 8.552, 12.115], [0.127, 2.7, 11.512], [2.294, 3.238, 11.79], [2.138, 9.084, 11.98], [-4.923, 6.203, 11.892], [0.475, 6.265, 11.843], [-1.299, 10.379, 13.481], [-1.391, 3.998, 13.022], [-0.543, 7.289, 14.841], [4.058, 7.362, 12.918], [5.645, 6.21, 13.808], [-0.537, 4.4, 14.93], [-1.762, 18.468, 15.696], [-0.553, 20.441, 15.798], [0.608, 22.352, 15.919], [-2.373, 14.65, 12.943], [0.657, 18.459, 15.677], [1.796, 20.446, 15.886], [-2.892, 16.434, 15.89], [0.614, 14.388, 15.943], [1.799, 16.415, 15.826], [2.88, 18.404, 15.854], [-1.759, 14.374, 15.984], [-4.008, 18.382, 15.815], [2.78, 14.483, 15.912], [3.932, 16.281, 14.95], [5.105, 18.408, 16.081], [-1.687, 17.119, 17.691], [-0.568, 19.058, 17.756], [0.575, 21.03, 17.689], [-0.566, 15.102, 17.74], [0.583, 17.113, 17.696], [1.701, 19.077, 17.658], [2.879, 21.071, 17.732], [0.601, 13.136, 17.715], [1.706, 15.151, 17.717], [2.856, 17.089, 17.704], [3.974, 19.059, 17.744], [-3.986, 17.087, 17.694], [-2.825, 19.077, 17.673], [-1.71, 21.036, 17.665], [5.159, 17.067, 17.732], [-1.709, 18.412, 19.516], [-0.565, 20.39, 19.516], [0.578, 22.368, 19.516], [-0.565, 16.434, 19.516], [0.578, 18.412, 19.516], [1.722, 20.39, 19.516], [-2.852, 16.434, 19.516], [0.578, 14.456, 19.516], [1.722, 16.434, 19.516], [2.865, 18.412, 19.516], [-1.709, 14.456, 19.516], [-3.996, 18.412, 19.516], [2.865, 14.456, 19.516], [4.009, 16.434, 19.516], [5.152, 18.412, 19.516], [-1.709, 17.093, 21.301], [-0.565, 19.072, 21.301], [0.578, 21.05, 21.301], [-0.565, 15.115, 21.301], [0.578, 17.093, 21.301], [1.722, 19.072, 21.301], [2.865, 21.05, 21.301], [0.578, 13.137, 21.301], [1.722, 15.115, 21.301], [2.865, 17.093, 21.301], [4.009, 19.072, 21.301], [-3.996, 17.093, 21.301], [-2.852, 19.072, 21.301], [-1.709, 21.05, 21.301], [5.152, 17.093, 21.301]]}, "structure_relaxed_by_DFT": {"cell_angstrom": [[5.718, 5.934, 0.0], [-5.718, 5.934, 0.0], [0.0, 0.0, 26.801]], "elements": ["In", "In", "O", "O", "O", "O", "La", "La", "La", "La", "O", "O", "O", "O", "O", "O", "O", "O", "In", "In", "In", "In", "O", "O", "O", "O", "La", "La", "La", "La", "O", "O", "O", "O", "O", "O", "O", "O", "In", "In", "Be", "Be", "Be", "Be", "Be", "Be", "Be", "Be", "Be", "Be", "Be", "Be", "Be", "Be", "Be", "Be", "Be", "Be", "Be", "Be", "Be", "Be", "Be", "Be", "Be", "Be", "Be", "Be", "Be", "Be", "Be", "Be", "Be", "Be", "Be", "Be", "Be", "Be", "Be", "Be", "Be", "Be", "Be", "Be", "Be", "Be", "Be", "Be", "Be", "Be", "Be", "Be", "Be", "Be", "Be", "Be", "Be", "Be", "Be", "Be"], "positions_angstrom": [[3.535, 3.73, 5.789], [-2.183, 3.73, 5.789], [-2.597, 8.63, 7.614], [3.12, 8.63, 7.614], [2.039, 4.928, 6.156], [-3.679, 4.928, 6.156], [-2.805, 6.284, 7.884], [2.913, 6.284, 7.884], [0.484, 3.444, 7.538], [0.484, 9.379, 7.538], [-0.464, 8.86, 5.5], [-0.464, 2.926, 5.5], [5.035, 5.474, 7.747], [-0.682, 5.474, 7.747], [1.74, 4.758, 9.297], [-3.978, 4.758, 9.297], [1.119, 1.79, 9.297], [1.119, 7.725, 9.297], [2.966, 3.014, 9.773], [-2.89, 2.927, 9.803], [-0.009, -0.056, 9.794], [0.005, 5.982, 9.76], [-1.784, 7.101, 10.247], [3.921, 7.021, 10.128], [-1.048, 10.048, 10.461], [-1.234, 4.179, 10.23], [2.784, 5.596, 11.89], [-2.66, 5.553, 11.801], [-0.17, 8.578, 12.103], [0.124, 2.729, 11.529], [2.294, 3.245, 11.787], [2.136, 9.085, 11.968], [-4.927, 6.218, 11.904], [0.481, 6.272, 11.841], [-1.331, 10.375, 13.476], [-1.394, 4.022, 13.012], [-0.565, 7.297, 14.788], [4.07, 7.382, 12.902], [5.619, 6.196, 13.814], [-0.57, 4.412, 14.956], [-1.776, 18.498, 15.65], [-0.544, 20.426, 15.757], [0.61, 22.345, 15.904], [-2.374, 14.668, 12.937], [0.671, 18.486, 15.582], [1.817, 20.446, 15.888], [-2.91, 16.438, 15.854], [0.605, 14.374, 15.905], [1.782, 16.42, 15.783], [2.883, 18.396, 15.832], [-1.761, 14.358, 15.953], [-4.019, 18.388, 15.808], [2.753, 14.496, 15.896], [3.917, 16.323, 14.97], [5.104, 18.414, 16.073], [-1.68, 17.107, 17.65], [-0.572, 19.041, 17.741], [0.568, 21.009, 17.659], [-0.57, 15.082, 17.724], [0.575, 17.106, 17.653], [1.681, 19.065, 17.618], [2.885, 21.069, 17.704], [0.605, 13.128, 17.702], [1.692, 15.151, 17.68], [2.844, 17.075, 17.665], [3.958, 19.043, 17.718], [-3.986, 17.082, 17.666], [-2.82, 19.071, 17.63], [-1.711, 21.014, 17.616], [5.158, 17.051, 17.71], [-1.711, 18.406, 19.484], [-0.568, 20.384, 19.484], [0.576, 22.362, 19.484], [-0.568, 16.428, 19.484], [0.576, 18.406, 19.484], [1.719, 20.384, 19.484], [-2.855, 16.428, 19.484], [0.576, 14.45, 19.484], [1.719, 16.428, 19.484], [2.863, 18.406, 19.484], [-1.711, 14.45, 19.484], [-3.998, 18.406, 19.484], [2.863, 14.45, 19.484], [4.006, 16.428, 19.484], [5.15, 18.406, 19.484], [-1.711, 17.088, 21.269], [-0.568, 19.066, 21.269], [0.576, 21.044, 21.269], [-0.568, 15.109, 21.269], [0.576, 17.088, 21.269], [1.719, 19.066, 21.269], [2.863, 21.044, 21.269], [0.576, 13.131, 21.269], [1.719, 15.109, 21.269], [2.863, 17.088, 21.269], [4.006, 19.066, 21.269], [-3.998, 17.088, 21.269], [-2.855, 19.066, 21.269], [-1.711, 21.044, 21.269], [5.15, 17.088, 21.269]]}, "notes_on_the_results": {"warnings": ["This interface has reacted: the film has pulled 1 O out of place, breaking each one's shortest bond to the ceramic.", "The first layer's atoms have moved sideways against one another by 0.6 Å in rms, so that layer has turned or rearranged under the rest of the film, and the results are for that structure.", "The first layer has been pulled out of shape. For 2 of its 15 Be, the nearest atom of the film's other layers is 2.93 to 4.81 Å away, against 2.22 Å as it was laid. Parting the film just behind that layer wasn't calculated.", "The ceramic's top, from which the height is taken, is at its highest In, and 1.21 Å above the bare face's. Of the atoms in its outer 1 Å, 1 of 2 In has risen by 1.21 Å, 1 of 4 O has risen by 1.46 Å and 3 of 4 O have sunk by 0.13 to 0.60 Å. The rest have kept their heights within 0.1 Å.", "The film wasn't laid on the reconstruction whose surface energy is given, but on a costlier one. On the lower one its height, its structure and any barrier could differ a good deal.", "In every placing that PET-MAD tried, some atom left its layer, so this interface is not abrupt.", "By PET-MAD's energies of known phases, these two would react, by 0.70 eV an atom. This is their contact before any new phase has grown."], "why_null": "Values of work_of_adhesion_J_per_m2, work_to_part_J_per_m2, work_to_part_before_sides_relax_J_per_m2, work_to_part_by_PET_MAD_J_per_m2, given_back_as_sides_relax_J_per_m2 and contact_angle_degrees that aren't known to be sound are left out."}, "run_times": ["search of a film's placings with PET-MAD (100 atoms): 107 s on 16 vCPUs (Intel Xeon).", "r²SCAN+rVV10 relaxation of a slab, 7 runs (40 to 100 atoms): 32 to 762 s each on 16 vCPUs (AMD EPYC, Intel Xeon).", "r²SCAN+rVV10 levels of a slab (100 atoms): 29 s on 16 vCPUs (Intel Xeon)."]}